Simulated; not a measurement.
{"formula": "Y2RhGeSi", "space_group": "C2/m", "property": "Bader charges", "method": {"name": "r²SCAN, with Bader's analysis of the density", "program": "our DFT code", "known_error": "In our tests on over 100 crystals, our DFT code's and VASP's mean charges of an element differed by 0.01 e in the median, and by about 0.3 e at most, in perchlorates, where our DFT code's match a calculation with all the electrons."}, "notes": ["A Bader charge is not an oxidation state: in a salt it's usually smaller, and in an alloy it also counts how the atoms share the space.", "Our own script averages the atoms' charges, and gives any maximum of the density on a bond between two like atoms of a non-metal or metalloid to those atoms.", "Electrons between the atoms, as in an electride, count as an atom's unless the density has a maximum there."], "structure": {"cell": {"a": 10.436, "b": 4.292, "c": 10.202, "beta": 117.36}, "sites": [["Y", "4i", 0.0097, 0, 0.3288], ["Y", "4i", 0.1893, 0, 0.1112], ["Rh", "4i", 0.2758, 0, 0.6623], ["Ge", "4i", 0.3539, 0, 0.4415], ["Si", "4i", 0.489, 0, 0.1146]], "relaxed_in": "r²SCAN", "starting_structure": "a calculated one from the Open Quantum Materials Database"}, "values": {"mean_charges_e": {"Y": 1.65, "Rh": -1.31, "Ge": -0.62, "Si": -1.37}, "mean_basin_volumes_Å3": {"Y": 15.9, "Rh": 22.9, "Ge": 20.1, "Si": 26.5}}, "ground_state": {"method": "r²SCAN", "program": "our DFT code", "energy_above_hull_meV_per_atom": 89, "magnetic_order": "none"}, "run_times": {"this_property": ["Our DFT code, r²SCAN single point with Bader charges (10 atoms, 480 k-points): 17 s on 16 vCPUs (Intel Xeon)."]}}